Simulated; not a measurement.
{"material": "HfGa₃ on 3C-SiC(001)", "family": "contacts to silicon carbide", "design": {"semiconductor": "3C-SiC", "face": "(001)", "contact": "HfGa3"}, "name": "HfGa₃ on 3C-SiC(001)", "semiconductor": "3C-SiC", "semiconductor_face": "(001)", "contact": "HfGa3", "contact_structure": "relaxed from COD 1522705", "contact_space_group": "I4/mmm", "spin": "none, so any magnetic order is left out", "terminating_element": null, "segregated_element": null, "method": "Periodic cells of alternating semiconductor and contact, each with two interfaces and its own orientation of the contact, which takes the strain. The learned potential PET-MAD chose each cell's endings and arrangement. Our DFT code then relaxed all but the semiconductor's middle in r²SCAN (PAW, 480 eV). A barrier joins r²SCAN's Fermi level to the bulk's HSE06 band edges through the electrostatic potential in that middle, with spin–orbit coupling in the valence edge. It and the interface energy are means of the cell's two interfaces. The interface energy is against the bulk semiconductor and the strained contact, whose strain energy is the learned potential's, at the chemical potentials given, which are in the middle of any range that is left free, and against the pure element for any added atoms. That with no reservoir has each cell at the potentials that favour it least, of those that the two crystals allow. A relaxation has settled once its forces are under 0.12 eV/Å and the next step promises under 0.03 eV, or once they are under 0.35 eV/Å and two steps have gained under 0.03 eV.", "check_against_measurements": {"summary": "This method failed its comparison with measurements on such contacts. Against 8 published barriers of cleanly laid or reacted contacts on bare 6H-SiC, it was 0.39 eV off (root mean square), and 0.18 eV too high on average. Seven more, on oxygen-covered 3C-SiC, were 0.71 eV too low. Over all 15, the difference between two contacts was 0.51 eV off, which is worse than the 0.41 eV of predicting none, and had the right sign in only 12 of 23 pairs that differ by 0.2 eV or more. Most compounds, and interface energies, are unchecked. The calculated gaps are 0.11 to 0.14 eV under the measured ones in Hara's thesis (Kyoto University). So these values are this method's, and aren't known to be a real contact's.", "properties": {}}, "notes": ["with one cell, the barrier is that of the arrangement found, and another search could give a different one", "every interface is clean and at 0 K; the search lets the outer 3 to 4 Å of each crystal mix, which for a reactive metal can take up most or all of the contact, as that may be only 11 Å thick", "the search is short and can miss the lowest arrangement, and the barriers have no image lowering or band bending", "the k-mesh is shifted to leave out the zone's centre, so states at a band's very edge aren't sampled; a negative barrier means that the Fermi level lies in the band, and its size is rough", "VASP supplied the band edges' small steps from the k-mesh to the true extrema, and the spin–orbit shift"], "electron_barrier_eV": 0.49, "hole_barrier_eV": 1.73, "hse06_band_gap_eV": 2.22, "interface_energy_J_per_m2": 2.17, "interface_energy_with_no_reservoir_J_per_m2": 2.76, "values_are": "means over the cells", "cells_without_a_result": 0, "barrier_standard_error_eV": 0.27, "barrier_standard_error_is": "from the 0.27 eV by which such a contact's cells usually scatter", "chemical_potentials_against_the_elements_eV": {"Si": -0.36, "C": -0.36, "Hf": -0.82, "Ga": -0.28}, "cells": [{"contact_face": "(001)", "contact_strains_percent": [0.9, 0.9], "area_angstrom2": 75.8, "formula": "C72Ga55Hf15Si80", "electron_barrier_eV": 0.49, "hole_barrier_eV": 1.73, "interface_energy_J_per_m2": 2.17, "k_mesh": [4, 4, 1], "largest_force_eV_per_angstrom": 0.067, "relaxation_settled": true, "thickest_mixed_layer_angstrom": 0.0, "contact_atoms": 70, "contact_atoms_over_3.6_angstrom_from_the_semiconductors": 50, "structure_from_the_learned_potential": {"lattice_angstrom": [[6.157, 6.157, 0.0], [-6.157, 6.157, 0.0], [1.873, -0.604, 37.244]], "species": ["Ga", "Ga", "Ga", "Ga", "Ga", "Hf", "Hf", "Hf", "Hf", "Hf", "Ga", "Ga", "Ga", "Ga", "Ga", "Ga", "Ga", "Ga", "Ga", "Ga", "Si", "Si", "Si", "Si", "Si", "Si", "Si", "Si", "C", "C", "C", "C", "C", "C", "C", "C", "Si", "Si", "Si", "Si", "Si", "Si", "Si", "Si", "C", "C", "C", "C", "C", "C", "C", "C", "Si", "Si", "Si", "Si", "Si", "Si", "Si", "Si", "C", "C", "C", "C", "C", "C", "C", "C", "Si", "Si", "Si", "Si", "Si", "Si", "Si", "Si", "C", "C", "C", "C", "C", "C", "C", "C", "Si", "Si", "Si", "Si", "Si", "Si", "Si", "Si", "C", "C", "C", "C", "C", "C", "C", "C", "Si", "Si", "Si", "Si", "Si", "Si", "Si", "Si", "C", "C", "C", "C", "C", "C", "C", "C", "Si", "Si", "Si", "Si", "Si", "Si", "Si", "Si", "C", "C", "C", "C", "C", "C", "C", "C", "Si", "Si", "Si", "Si", "Si", "Si", "Si", "Si", "C", "C", "C", "C", "C", "C", "C", "C", "Si", "Si", "Si", "Si", "Si", "Si", "Si", "Si", "C", "C", "C", "C", "C", "C", "C", "C", "Si", "Si", "Si", "Si", "Si", "Si", "Si", "Si", "Ga", "Ga", "Ga", "Ga", "Ga", "Ga", "Ga", "Ga", "Ga", "Ga", "Hf", "Hf", "Hf", "Hf", "Hf", "Ga", "Ga", "Ga", "Ga", "Ga", "Ga", "Ga", "Ga", "Ga", "Ga", "Ga", "Ga", "Ga", "Ga", "Ga", "Hf", "Hf", "Hf", "Hf", "Hf", "Ga", "Ga", "Ga", "Ga", "Ga", "Ga", "Ga", "Ga", "Ga", "Ga", "Ga", "Ga", "Ga", "Ga", "Ga"], "cartesian_positions_angstrom": [[-3.091, 4.628, -14.926], [-1.893, 8.299, -14.831], [1.864, 7.111, -14.867], [5.514, 5.847, -14.524], [0.61, 3.404, -14.472], [3.058, 4.625, -14.741], [-0.587, 5.884, -14.699], [0.559, 9.525, -14.7], [-4.372, 7.072, -14.684], [-1.819, 2.182, -14.682], [-2.486, 6.481, -12.682], [2.451, 8.922, -12.68], [2.496, 2.773, -12.573], [3.624, 6.484, -12.582], [-1.251, 10.174, -12.562], [1.219, 5.247, -12.55], [-1.284, 4.082, -12.559], [-4.911, 5.17, -12.557], [-0.016, 7.707, -12.362], [-0.006, 1.54, -12.264], [1.783, 7.75, -10.377], [-1.786, 7.652, -10.376], [4.415, 7.628, -10.322], [-4.406, 7.776, -10.315], [1.881, 4.645, -10.304], [4.267, 4.6, -10.304], [-1.896, 4.587, -10.29], [-4.269, 4.658, -10.294], [-1.531, 6.142, -9.275], [1.529, 9.26, -9.274], [-1.577, 9.202, -9.278], [1.573, 6.201, -9.278], [-1.567, 3.041, -9.259], [-4.593, 6.202, -9.259], [4.628, 6.128, -9.237], [1.528, 3.117, -9.233], [0.014, 6.166, -8.216], [-0.016, 9.234, -8.217], [-0.015, 3.083, -8.191], [-6.144, 6.158, -8.191], [3.064, 9.225, -8.146], [-3.064, 6.176, -8.146], [3.086, 6.17, -8.141], [3.071, 3.075, -8.138], [0.0, 7.7, -7.109], [-0.001, 4.628, -7.105], [0.001, 10.77, -7.105], [-0.001, 1.542, -7.094], [-3.08, 4.622, -7.079], [3.078, 4.623, -7.068], [-3.075, 7.7, -7.058], [3.074, 7.7, -7.058], [1.533, 10.773, -5.993], [-1.533, 4.625, -5.994], [1.531, 4.618, -5.99], [-1.531, 10.779, -5.99], [1.528, 7.696, -5.987], [-1.527, 7.7, -5.988], [1.533, 1.539, -5.986], [-1.534, 1.545, -5.986], [-1.536, 3.086, -4.903], [-1.536, 6.16, -4.902], [-4.622, 6.155, -4.902], [1.536, 3.079, -4.902], [1.534, 6.157, -4.902], [1.536, 9.237, -4.902], [-1.535, 9.239, -4.902], [4.621, 6.161, -4.902], [0.0, 0.0, -3.81], [0.0, 3.079, -3.81], [-3.079, 3.079, -3.81], [-3.079, 6.157, -3.81], [3.079, 3.079, -3.81], [3.079, 6.157, -3.81], [0.0, 6.157, -3.81], [0.0, 9.236, -3.81], [0.0, 1.539, -2.721], [0.0, 4.618, -2.721], [-3.079, 4.618, -2.721], [-3.079, 7.696, -2.721], [3.079, 4.618, -2.721], [3.079, 7.696, -2.721], [0.0, 7.696, -2.721], [0.0, 10.775, -2.721], [1.539, 10.775, -1.633], [1.539, 1.539, -1.633], [4.618, 7.696, -1.633], [-1.539, 4.618, -1.633], [-1.539, 7.696, -1.633], [4.618, 4.618, -1.633], [1.539, 4.618, -1.633], [1.539, 7.696, -1.633], [-4.618, 6.157, -0.544], [1.539, 3.079, -0.544], [-1.539, 3.079, -0.544], [-1.539, 6.157, -0.544], [-1.539, 9.236, -0.544], [4.618, 6.157, -0.544], [1.539, 6.157, -0.544], [1.539, 9.236, -0.544], [-3.079, 3.079, 0.544], [-3.079, 6.157, 0.544], [0.0, 0.0, 0.544], [0.0, 3.079, 0.544], [0.0, 6.157, 0.544], [0.0, 9.236, 0.544], [3.079, 3.079, 0.544], [3.079, 6.157, 0.544], [-3.079, 4.618, 1.633], [-3.079, 7.696, 1.633], [0.0, 1.539, 1.633], [0.0, 4.618, 1.633], [0.0, 7.696, 1.633], [0.0, 10.775, 1.633], [3.079, 4.618, 1.633], [3.079, 7.696, 1.633], [4.618, 7.696, 2.721], [-1.539, 4.618, 2.721], [-4.618, 4.618, 2.721], [1.539, 1.539, 2.721], [1.539, 4.618, 2.721], [1.539, 7.696, 2.721], [-1.539, 7.696, 2.721], [4.618, 4.618, 2.721], [-1.539, 3.079, 3.81], [-1.539, 6.157, 3.81], [-4.618, 6.157, 3.81], [1.539, 3.079, 3.81], [1.539, 6.157, 3.81], [1.539, 9.236, 3.81], [-1.539, 9.236, 3.81], [4.618, 6.157, 3.81], [0.001, -0.01, 4.898], [0.0, 3.084, 4.898], [-3.079, 3.083, 4.894], [-3.078, 6.148, 4.894], [3.078, 3.086, 4.896], [3.08, 6.146, 4.896], [0.003, 6.149, 4.9], [-0.002, 9.238, 4.9], [-3.078, 7.697, 5.966], [3.079, 7.692, 5.966], [0.001, 1.537, 5.976], [0.001, 7.693, 5.986], [-3.079, 4.615, 6.002], [-0.006, 10.77, 6.011], [0.008, 4.617, 6.011], [3.079, 4.615, 6.014], [-1.546, 1.543, 7.047], [-4.609, 7.684, 7.048], [-1.553, 7.706, 7.054], [1.554, 7.678, 7.055], [-1.536, 4.628, 7.097], [1.537, 10.757, 7.1], [4.614, 4.63, 7.122], [1.546, 4.597, 7.122], [-1.505, 3.086, 8.141], [-4.652, 6.142, 8.144], [-1.582, 6.178, 8.165], [1.582, 9.206, 8.168], [4.58, 6.188, 8.184], [1.579, 3.038, 8.186], [-1.519, 9.241, 8.18], [1.519, 6.142, 8.18], [0.035, 8.877, 9.197], [0.023, 2.728, 9.208], [-0.024, 0.344, 9.212], [-0.036, 6.506, 9.195], [3.156, 9.01, 9.224], [-3.153, 6.367, 9.226], [-3.029, 8.973, 9.279], [3.029, 6.4, 9.279], [-3.091, 4.622, 11.162], [3.078, 4.625, 11.264], [0.555, 9.531, 11.458], [-0.539, 5.883, 11.459], [0.626, 3.388, 11.457], [5.549, 5.859, 11.469], [-1.849, 2.114, 11.477], [-4.302, 7.13, 11.49], [-1.858, 8.323, 11.581], [1.862, 7.098, 11.584], [-2.434, 6.431, 13.579], [2.452, 8.984, 13.583], [1.267, 5.201, 13.598], [-1.25, 10.211, 13.598], [0.005, 1.555, 13.641], [-4.93, 5.26, 13.467], [-1.214, 4.002, 13.386], [2.494, 2.751, 13.798], [0.01, 7.707, 13.812], [3.681, 6.508, 13.779], [-3.063, 4.631, 15.818], [1.849, 7.1, 15.874], [0.585, 3.412, 15.842], [5.576, 5.858, 15.846], [-1.827, 8.326, 15.875], [-0.628, 5.824, 15.84], [-1.841, 2.204, 15.847], [3.088, 4.638, 15.869], [-4.299, 7.064, 15.849], [0.638, 9.599, 15.841], [2.469, 2.784, 18.068], [-4.912, 5.254, 18.07], [0.008, 7.717, 18.067], [-1.224, 4.021, 18.079], [3.71, 6.482, 18.071], [-2.454, 6.482, 18.084], [2.473, 8.95, 18.077], [1.242, 5.25, 18.086], [0.013, 1.558, 18.062], [-1.22, 10.178, 18.12], [-4.3, 7.107, 20.325], [0.631, 9.586, 20.304], [-0.606, 5.877, 20.272], [-1.836, 2.174, 20.268], [3.08, 4.606, 20.3], [-1.866, 8.329, 20.299], [-3.114, 4.659, 20.305], [1.851, 7.103, 20.278], [0.668, 3.385, 20.304], [5.583, 5.873, 20.296]]}, "structure_relaxed_in_r2scan": {"lattice_angstrom": [[6.157, 6.157, 0.0], [-6.157, 6.157, 0.0], [1.873, -0.624, 37.292]], "species": ["Ga", "Ga", "Ga", "Ga", "Ga", "Hf", "Hf", "Hf", "Hf", "Hf", "Ga", "Ga", "Ga", "Ga", "Ga", "Ga", "Ga", "Ga", "Ga", "Ga", "Si", "Si", "Si", "Si", "Si", "Si", "Si", "Si", "C", "C", "C", "C", "C", "C", "C", "C", "Si", "Si", "Si", "Si", "Si", "Si", "Si", "Si", "C", "C", "C", "C", "C", "C", "C", "C", "Si", "Si", "Si", "Si", "Si", "Si", "Si", "Si", "C", "C", "C", "C", "C", "C", "C", "C", "Si", "Si", "Si", "Si", "Si", "Si", "Si", "Si", "C", "C", "C", "C", "C", "C", "C", "C", "Si", "Si", "Si", "Si", "Si", "Si", "Si", "Si", "C", "C", "C", "C", "C", "C", "C", "C", "Si", "Si", "Si", "Si", "Si", "Si", "Si", "Si", "C", "C", "C", "C", "C", "C", "C", "C", "Si", "Si", "Si", "Si", "Si", "Si", "Si", "Si", "C", "C", "C", "C", "C", "C", "C", "C", "Si", "Si", "Si", "Si", "Si", "Si", "Si", "Si", "C", "C", "C", "C", "C", "C", "C", "C", "Si", "Si", "Si", "Si", "Si", "Si", "Si", "Si", "C", "C", "C", "C", "C", "C", "C", "C", "Si", "Si", "Si", "Si", "Si", "Si", "Si", "Si", "Ga", "Ga", "Ga", "Ga", "Ga", "Ga", "Ga", "Ga", "Ga", "Ga", "Hf", "Hf", "Hf", "Hf", "Hf", "Ga", "Ga", "Ga", "Ga", "Ga", "Ga", "Ga", "Ga", "Ga", "Ga", "Ga", "Ga", "Ga", "Ga", "Ga", "Hf", "Hf", "Hf", "Hf", "Hf", "Ga", "Ga", "Ga", "Ga", "Ga", "Ga", "Ga", "Ga", "Ga", "Ga", "Ga", "Ga", "Ga", "Ga", "Ga"], "cartesian_positions_angstrom": [[-3.087, 4.617, -14.699], [-1.871, 8.286, -14.843], [1.862, 7.109, -14.838], [5.515, 5.854, -14.598], [0.64, 3.385, -14.608], [3.077, 4.62, -14.783], [-0.576, 5.852, -14.694], [0.564, 9.539, -14.694], [-4.345, 7.058, -14.668], [-1.821, 2.18, -14.675], [-2.479, 6.494, -12.682], [2.471, 8.902, -12.678], [2.51, 2.789, -12.634], [3.64, 6.448, -12.63], [-1.244, 10.165, -12.562], [1.246, 5.231, -12.566], [-1.194, 4.074, -12.536], [-4.966, 5.169, -12.532], [-0.005, 7.701, -12.352], [-0.004, 1.541, -12.259], [1.733, 7.766, -10.388], [-1.738, 7.636, -10.387], [4.444, 7.615, -10.336], [-4.448, 7.783, -10.335], [1.884, 4.665, -10.297], [4.271, 4.579, -10.297], [-1.89, 4.57, -10.285], [-4.271, 4.674, -10.284], [-1.528, 6.138, -9.263], [1.525, 9.263, -9.263], [-1.585, 9.178, -9.265], [1.582, 6.223, -9.266], [-1.575, 3.017, -9.248], [-4.585, 6.226, -9.246], [4.634, 6.122, -9.236], [1.519, 3.121, -9.238], [0.018, 6.171, -8.208], [-0.02, 9.227, -8.208], [-0.02, 3.077, -8.186], [-6.14, 6.164, -8.185], [3.059, 9.221, -8.137], [-3.062, 6.178, -8.136], [3.092, 6.173, -8.134], [3.061, 3.069, -8.135], [-0.001, 7.699, -7.094], [0.0, 4.627, -7.104], [-0.002, 10.77, -7.103], [-0.0, 1.542, -7.082], [-3.081, 4.621, -7.074], [3.08, 4.621, -7.068], [-3.077, 7.701, -7.045], [3.076, 7.698, -7.045], [1.529, 10.769, -5.994], [-1.532, 4.626, -5.996], [1.532, 4.616, -5.993], [-1.532, 10.779, -5.991], [1.528, 7.694, -5.985], [-1.53, 7.7, -5.985], [1.532, 1.538, -5.982], [-1.533, 1.546, -5.982], [-1.534, 3.088, -4.9], [-1.537, 6.159, -4.898], [-4.622, 6.152, -4.9], [1.536, 3.08, -4.898], [1.534, 6.154, -4.899], [1.537, 9.235, -4.898], [-1.534, 9.24, -4.899], [4.621, 6.161, -4.898], [0.0, 0.0, -3.81], [0.0, 3.079, -3.81], [-3.079, 3.079, -3.81], [-3.079, 6.157, -3.81], [3.079, 3.079, -3.81], [3.079, 6.157, -3.81], [0.0, 6.157, -3.81], [0.0, 9.236, -3.81], [0.0, 1.539, -2.721], [0.0, 4.618, -2.721], [-3.079, 4.618, -2.721], [-3.079, 7.696, -2.721], [3.079, 4.618, -2.721], [3.079, 7.696, -2.721], [0.0, 7.696, -2.721], [0.0, 10.775, -2.721], [1.539, 10.775, -1.633], [1.539, 1.539, -1.633], [4.618, 7.696, -1.633], [-1.539, 4.618, -1.633], [-1.539, 7.696, -1.633], [4.618, 4.618, -1.633], [1.539, 4.618, -1.633], [1.539, 7.696, -1.633], [-4.618, 6.157, -0.544], [1.539, 3.079, -0.544], [-1.539, 3.079, -0.544], [-1.539, 6.157, -0.544], [-1.539, 9.236, -0.544], [4.618, 6.157, -0.544], [1.539, 6.157, -0.544], [1.539, 9.236, -0.544], [-3.079, 3.079, 0.544], [-3.079, 6.157, 0.544], [0.0, 0.0, 0.544], [0.0, 3.079, 0.544], [0.0, 6.157, 0.544], [0.0, 9.236, 0.544], [3.079, 3.079, 0.544], [3.079, 6.157, 0.544], [-3.079, 4.618, 1.633], [-3.079, 7.696, 1.633], [0.0, 1.539, 1.633], [0.0, 4.618, 1.633], [0.0, 7.696, 1.633], [0.0, 10.775, 1.633], [3.079, 4.618, 1.633], [3.079, 7.696, 1.633], [4.618, 7.696, 2.721], [-1.539, 4.618, 2.721], [-4.618, 4.618, 2.721], [1.539, 1.539, 2.721], [1.539, 4.618, 2.721], [1.539, 7.696, 2.721], [-1.539, 7.696, 2.721], [4.618, 4.618, 2.721], [-1.539, 3.079, 3.81], [-1.539, 6.157, 3.81], [-4.618, 6.157, 3.81], [1.539, 3.079, 3.81], [1.539, 6.157, 3.81], [1.539, 9.236, 3.81], [-1.539, 9.236, 3.81], [4.618, 6.157, 3.81], [0.001, -0.007, 4.902], [-0.001, 3.085, 4.903], [-3.08, 3.086, 4.893], [-3.077, 6.151, 4.894], [3.077, 3.088, 4.897], [3.08, 6.148, 4.897], [0.003, 6.153, 4.904], [-0.004, 9.243, 4.904], [-3.079, 7.698, 5.957], [3.08, 7.696, 5.955], [0.001, 1.539, 5.979], [-0.002, 7.698, 5.987], [-3.077, 4.619, 5.992], [-0.007, 10.776, 6.011], [0.006, 4.62, 6.011], [3.077, 4.618, 6.004], [-1.551, 1.556, 7.044], [-4.604, 7.68, 7.045], [-1.559, 7.717, 7.051], [1.557, 7.678, 7.046], [-1.542, 4.637, 7.097], [1.543, 10.756, 7.093], [4.606, 4.639, 7.116], [1.549, 4.598, 7.117], [-1.5, 3.097, 8.147], [-4.655, 6.138, 8.146], [-1.606, 6.194, 8.161], [1.603, 9.201, 8.151], [4.556, 6.202, 8.174], [1.601, 3.034, 8.176], [-1.516, 9.253, 8.174], [1.515, 6.144, 8.171], [0.054, 8.888, 9.194], [0.043, 2.731, 9.208], [-0.042, 0.345, 9.205], [-0.05, 6.507, 9.196], [3.159, 9.061, 9.242], [-3.165, 6.311, 9.251], [-3.013, 9.071, 9.3], [3.012, 6.361, 9.291], [-3.058, 4.598, 11.174], [3.085, 4.612, 11.261], [0.56, 9.582, 11.441], [-0.53, 5.791, 11.441], [0.623, 3.357, 11.476], [5.557, 5.857, 11.474], [-1.815, 2.087, 11.552], [-4.311, 7.114, 11.53], [-1.875, 8.288, 11.576], [1.907, 7.084, 11.579], [-2.42, 6.423, 13.572], [2.452, 8.944, 13.572], [1.253, 5.177, 13.6], [-1.219, 10.195, 13.598], [0.022, 1.528, 13.691], [-4.908, 5.249, 13.533], [-1.217, 3.962, 13.521], [2.511, 2.74, 13.763], [0.015, 7.685, 13.578], [3.688, 6.477, 13.764], [-3.061, 4.608, 15.851], [1.853, 7.071, 15.885], [0.615, 3.397, 15.869], [5.578, 5.829, 15.871], [-1.817, 8.296, 15.886], [-0.598, 5.846, 15.849], [-1.821, 2.15, 15.882], [3.102, 4.605, 15.892], [-4.296, 7.068, 15.884], [0.631, 9.528, 15.851], [2.474, 2.764, 18.103], [-4.892, 5.222, 18.098], [0.024, 7.69, 18.091], [-1.216, 4.003, 18.1], [3.711, 6.451, 18.101], [-2.439, 6.462, 18.098], [2.487, 8.919, 18.089], [1.244, 5.226, 18.103], [0.015, 1.531, 18.098], [-1.206, 10.147, 18.112], [-4.285, 7.073, 20.34], [0.654, 9.552, 20.33], [-0.594, 5.832, 20.313], [-1.833, 2.159, 20.31], [3.083, 4.597, 20.331], [-1.826, 8.313, 20.317], [-3.051, 4.617, 20.348], [1.867, 7.072, 20.314], [0.631, 3.37, 20.345], [5.568, 5.847, 20.315]]}}], "notes_on_the_results": {"notes": ["the search could add or remove atoms at the chemical potentials given, as if from a reservoir, and the interface energy includes what that gained; had the two crystals been their only source, with pure elements left over, the same cells would give 2.76 J/m², or less if those elements reacted in turn"]}, "run_times": ["structure search with the learned potential PET-MAD (222 atoms): 1,064 s on 16 vCPUs (AMD EPYC).", "r²SCAN relaxation in our DFT code (222 atoms): 536 s on 16 vCPUs (AMD EPYC).", "r²SCAN single point in our DFT code (222 atoms): 1,331 s on 16 vCPUs (AMD EPYC)."]}